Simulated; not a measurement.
{"title": "CH₃* + H* → CH₄(g), at the two atoms of one dimer (Ge–CH₃ and Ge–H) on Si(001)-2×1", "sort": "recombinative desorption", "process": "epitaxy on Si from the vapour, or its doping, pretreatment or contamination", "equation": "CH₃* + H* → CH₄(g)", "surface": "Si(001)-2×1: rows of dimers, eight to a cell. It is clean but for the reacting site. The site is the two atoms of one dimer (Ge and Ge), of which the first bears CH₃ and the second H. In the equation, * marks a group on the surface.", "series": [{"series": "recombinative desorption, as the reaction changes (crystal: Si; face: (001)-2×1; cover of the other sites: none; site: the two atoms of one dimer; site's atoms: Ge and Ge)", "what_changes": "the reaction", "here": "CH₃* + H* → CH₄(g), at the two atoms of one dimer (Ge–CH₃ and Ge–H)"}, {"series": "recombinative desorption, as the site's atoms change (reaction: CH₃* + H* → CH₄(g); crystal: Si; face: (001)-2×1; cover of the other sites: none; site: the two atoms of one dimer)", "what_changes": "the site's atoms", "here": "at the two atoms of one dimer (Ge–CH₃ and Ge–H)"}, {"series": "recombinative desorption, as the face changes (reaction: CH₃* + H* → CH₄(g); crystal: Si; cover of the other sites: none; site's atoms: Ge and Ge)", "what_changes": "the face", "here": "(001)-2×1, at the two atoms of one dimer (Ge–CH₃ and Ge–H)"}, {"series": "recombinative desorption, as the cover of the other sites changes (reaction: CH₃* + H* → CH₄(g); crystal: Si; face: (001)-2×1; at the two atoms of one dimer (Ge–CH₃ and Ge–H))", "what_changes": "the cover of the other sites", "here": "none"}, {"series": "recombinative desorption, as the site changes (reaction: CH₃* + H* → CH₄(g); crystal: Si; face: (001)-2×1; cover of the other sites: none; site's atoms: Ge and Ge)", "what_changes": "the site", "here": "at the two atoms of one dimer (Ge–CH₃ and Ge–H)"}], "method": {"slab": "The slab has 7 atomic layers, and was built at the bulk's r²SCAN+rVV10 lattice constants. Its lowest two layers are held, as is the underside's ending of H. The top's reconstruction and cover were chosen, and weren't tested against others. For this record DFT relaxed all but the 64 held atoms of the slab's 149 (Ge₂Si₁₁₀CH₃₆), in a periodic cell of 15.37 by 15.37 Å at 90° (2.36 nm²) that is 25 Å high.", "dft": "Plane-wave PAW DFT in our DFT code, with a cutoff of 510 eV (around which the plane waves fade out), the single k-point (0.25, 0.25), Gaussian smearing of 0.02 eV and a dipole correction. Each gas is one molecule in a box, at the same cutoff. Structures were converged on r²SCAN+rVV10's own forces, to 0.03 eV/Å unless a doubt says otherwise, by our optimiser, in which a learned potential only chooses the next point. Each energy is then a single point with a search for lower electronic states, magnetic ones included. The values in HSE06-D3(BJ), rev-vdW-DF2 and RPBE are such single points on r²SCAN+rVV10's structures, and not those methods' own minima or saddles. RPBE has no dispersion term, so can put a state that dispersion binds, as it does a large adsorbed molecule, far too high.", "search": "Paths were searched with the potential PET-MAD (PET-MAD-S 1.6, learned from r²SCAN without spin), with D3(BJ) added. From 2 choices of reacting atoms it relaxed 219 poses with the bonds half made, tried to climb from 12 of them to saddles, and drove the bonds from 52 other starts, and found 1 path. One of the lowest paths was then tried in DFT. Each saddle has a negative curvature in DFT, and was followed down on both sides. A lower path, or another reaction altogether, may exist.", "zero_point_terms": "They are harmonic, from the vibrations of 11 atoms at and around the reacting bonds, with all the others held. Each is for r²SCAN+rVV10's own states, and needn't suit a method whose value is between others.", "warnings": "The optimiser's points go through the program's interface for dynamics, which can warn of a trajectory's energy whenever the search jumps to an unrelated structure. A real change of electronic state at a given structure shows against its single point, and is then listed as a doubt."}, "known_errors": ["This sort of step missed our check against measurements. Against 6 measured barriers to the desorption of H₂ from Si, Ge and diamond, and of HCl and HBr from Ge, with zero-point terms added and the lowest of our mechanisms for each, r²SCAN+rVV10 was off by 0.33 eV on average (15% of their mean size), and too high in 4. On the same structures the error was 0.34 eV (15%) in HSE06-D3(BJ), 0.43 eV (19%) in rev-vdW-DF2, 0.49 eV (21%) in RPBE. Of 8 differences over 0.3 eV between those cases, r²SCAN+rVV10 had the right sign in 8, and was off by 0.63 eV (39%) on average. Most of the references rest on desorption peaks with an assumed prefactor, and are uncertain by about 15%. The largest misses, on diamond, are each for one mechanism. ", "In 94 random steps of this kind, a second search with two to four times the tries found a path more than 0.1 eV lower, or one with no barrier, in 6, where barriers averaged 1.0 eV. Six slower ones hadn't ended, and neither search can find a mechanism that wasn't among its routes.", "On our structures, mostly of non-metals, VASP's single points repeated 133 of r²SCAN+rVV10's barriers to 0.008 eV on average (1% of their mean size), and 159 reaction energies to 0.012 eV (1%). A finer k-mesh moved such values by under 0.01 eV on average (under 1%), and by 0.17 eV at most.", "Energies are electronic ones, extrapolated to no smearing, with no zero-point, thermal or entropy terms and no spin–orbit coupling. They hold for this slab and coverage, and the slab's size wasn't varied for this case."], "doubts": ["Some of these results are doubtful; see the notes after them."], "reacting_bonds": {"site_and_mechanism": "the two groups join and leave", "bonds_to_form": ["C146–H145"], "bonds_to_break": ["Ge11–C146", "Ge12–H145"], "pairs_that_the_search_drew_together": ["Ge11–H145"]}, "outcome": "One saddle was found on the path.", "values": [{"quantity": "barrier", "definition": "The energy of the saddle less that of the surface before the step. The path itself starts 0.79 eV above the latter, and no barrier between those two was calculated.", "eV": {"r²SCAN+rVV10": 2.23, "HSE06-D3(BJ)": 2.26, "rev-vdW-DF2": 2.01, "RPBE": 2.03}, "agreement": "The slab's 3 methods with dispersion span 0.25 eV, or 11% of r²SCAN+rVV10's value.", "zero_point_term_to_add_eV": {"r²SCAN+rVV10": -0.09}}, {"quantity": "reverse barrier", "definition": "The energy of the saddle less that of the path's end.", "eV": {"r²SCAN+rVV10": 1.44, "HSE06-D3(BJ)": 1.52, "rev-vdW-DF2": 1.52, "RPBE": 1.63}, "agreement": "The slab's 3 methods with dispersion span 0.08 eV, or 6% of r²SCAN+rVV10's value.", "zero_point_term_to_add_eV": {"r²SCAN+rVV10": -0.12}}, {"quantity": "reaction energy", "definition": "The energy of the products apart less that of the surface before the step. It's negative where the step releases energy. The surface after is the lowest of 3 relaxed forms.", "eV": {"r²SCAN+rVV10": 0.99, "HSE06-D3(BJ)": 0.98, "rev-vdW-DF2": 0.67, "RPBE": 0.31}, "agreement": "The slab's 3 methods with dispersion agree on the sign, and span 0.32 eV, or 32% of r²SCAN+rVV10's value. RPBE, without dispersion, has the same sign as r²SCAN+rVV10.", "zero_point_term_to_add_eV": {"r²SCAN+rVV10": 0.01}}, {"quantity": "reaction energy before anything leaves", "definition": "The energy of the path's end less that of the surface before the step.", "eV": {"r²SCAN+rVV10": 0.79, "HSE06-D3(BJ)": 0.74, "rev-vdW-DF2": 0.49, "RPBE": 0.4}, "agreement": "The slab's 3 methods with dispersion agree on the sign, and span 0.30 eV, or 38% of r²SCAN+rVV10's value. RPBE, without dispersion, has the same sign as r²SCAN+rVV10.", "zero_point_term_to_add_eV": {"r²SCAN+rVV10": 0.03}}, {"quantity": "desorption energy of what leaves", "definition": "The energy of the products apart less that of the path's end. It includes the surface's relaxation afterwards, and no barrier to it was searched for.", "eV": {"r²SCAN+rVV10": 0.2, "HSE06-D3(BJ)": 0.24, "rev-vdW-DF2": 0.18, "RPBE": -0.09}, "agreement": "The slab's 3 methods with dispersion agree on the sign, and span 0.06 eV, or 30% of r²SCAN+rVV10's value. RPBE, without dispersion, has the opposite sign to r²SCAN+rVV10.", "zero_point_term_to_add_eV": {"r²SCAN+rVV10": -0.03}}], "rate_constants": {"about": "log₁₀ of rates in s⁻¹ over one saddle at one site, by harmonic transition-state theory. Each takes its method's energies, and r²SCAN+rVV10's quantum vibrations of the atoms that the zero-point terms cover, with those under 50 cm⁻¹ raised to that. The spread is that of the methods with dispersion. It isn't the whole error, since tunnelling, other paths, anharmonic motion and the other atoms' entropy are left out. None is given where a barrier is too low for the theory, or from a molecule that the method binds by under 3kT. They haven't been checked against measurements, and aren't rates of growth or etching.", "tables": [{"of": "From the surface before the step over the saddle.", "rates": [{"celsius": 400, "log10_per_second": {"r²SCAN+rVV10": -2.7, "HSE06-D3(BJ)": -2.8, "rev-vdW-DF2": -0.9, "RPBE": -1.2}, "spread_in_decades": 1.9}, {"celsius": 600, "log10_per_second": {"r²SCAN+rVV10": 1.1, "HSE06-D3(BJ)": 1.0, "rev-vdW-DF2": 2.4, "RPBE": 2.3}, "spread_in_decades": 1.4}, {"celsius": 800, "log10_per_second": {"r²SCAN+rVV10": 3.5, "HSE06-D3(BJ)": 3.4, "rev-vdW-DF2": 4.5, "RPBE": 4.4}, "spread_in_decades": 1.1}, {"celsius": 1000, "log10_per_second": {"r²SCAN+rVV10": 5.1, "HSE06-D3(BJ)": 5.0, "rev-vdW-DF2": 6.0, "RPBE": 5.9}, "spread_in_decades": 1.0}]}, {"of": "Backwards from the path's end over the saddle. The molecule can desorb instead, so this doesn't rank gases by how readily they react.", "rates": [{"celsius": 400, "log10_per_second": {"r²SCAN+rVV10": null, "HSE06-D3(BJ)": 0.5, "rev-vdW-DF2": null, "RPBE": null}}]}]}, "notes": ["HSE06-D3(BJ)'s values are less sure, since the program warned of the surface before the step, the saddle, the path's end and the surface after the step (dispersion reference change)."], "states": {"about": "All of these are r²SCAN+rVV10's, unless a key names another method. An atom's number is its place in the cell, and a bonded neighbour is any atom within about 1.3 times the sum of the covalent radii, which at a saddle can be a mere contact. Energies count from the surface before the step, with any arriving gas far away. An imaginary wavenumber is from DFT's curvature along a direction that the optimiser's model gave, so its size is a lower limit. Stiff vibrations are the harmonic ones above 1300 cm⁻¹, of the atoms around the reacting bonds alone. Bader's charges are left out where their basins were doubtful, and on a slab with covalent bonds between like atoms, where their signs can mislead. Löwdin's are on another scale, and are too positive by the electrons that their orbitals miss, as their mean shows. A slab's gap and edges are those of the whole thin slab at its k-points, surface states and underside included, so they aren't the material's own. Those points omit Γ, so they can overstate even the slab's gap, and serve only to compare states. Where a molecule has no bound empty level, its LUMO is a state of its box. The dipole is the whole cell's, and is positive where its positive end is on top.", "in_order": [{"state": "the surface before the step", "is": "a minimum", "energy_eV": 0.0, "lengths_Å": {"C146–H145": 3.85, "Ge11–C146": 1.96, "Ge12–H145": 1.54, "Ge11–H145": 3.43}, "stiff_vibrations_per_cm": [1450, 1451, 2064, 3031, 3124, 3136], "bonded_neighbours_Å": {"Ge11": "C146 1.96, Si27 2.40, Si23 2.40, Ge12 2.49", "Ge12": "H145 1.54, Si24 2.40, Si28 2.40, Ge11 2.49", "H145": "Ge12 1.54", "C146": "H149 1.09, H148 1.09, H147 1.09, Ge11 1.96"}, "loewdin_charges_e": {"Ge11": 0.26, "Ge12": 0.06, "H145": -0.01, "C146": -0.67, "mean of all atoms": 0.04}, "gap_eV": {"r²SCAN+rVV10": 0.64, "HSE06-D3(BJ)": 1.02}, "band_edges_from_the_vacuum_eV": {"r²SCAN+rVV10": {"highest_filled": -5.24, "lowest_empty": -4.6}, "HSE06-D3(BJ)": {"highest_filled": -5.41, "lowest_empty": -4.39}}, "dipole_e_Å": -0.14}, {"state": "the path's start", "is": "a minimum", "energy_eV": 0.79, "lengths_Å": {"C146–H145": 2.77, "Ge11–C146": 1.96, "Ge12–H145": 1.75, "Ge11–H145": 1.7}, "other_bonds_since_the_reactants": "Ge11–Ge12 parted"}, {"state": "the saddle", "is": "a saddle", "energy_eV": 2.23, "lengths_Å": {"C146–H145": 1.53, "Ge11–C146": 2.18, "Ge12–H145": 1.97, "Ge11–H145": 1.72}, "angles_deg": {"Ge11–C146–H145": 52, "Ge12–H145–C146": 176}, "imaginary_wavenumber_per_cm": 1259, "stiff_vibrations_per_cm": [1399, 1432, 1492, 3018, 3101, 3155], "bonded_neighbours_Å": {"Ge11": "H145 1.72, C146 2.18, Si23 2.39, Si27 2.39, Ge12 2.67", "Ge12": "H145 1.97, Si28 2.45, Si24 2.45, Ge11 2.67", "H145": "Ge11 1.72, Ge12 1.97", "C146": "H149 1.09, H148 1.09, H147 1.09, Ge11 2.18"}, "loewdin_charges_e": {"Ge11": 0.23, "Ge12": -0.18, "H145": 0.19, "C146": -0.63, "mean of all atoms": 0.04}, "gap_eV": {"r²SCAN+rVV10": 0.64, "HSE06-D3(BJ)": 1.02}, "dipole_e_Å": -0.07}, {"state": "the path's end", "is": "a minimum", "energy_eV": 0.79, "lengths_Å": {"C146–H145": 1.09, "Ge11–C146": 3.17, "Ge12–H145": 3.72, "Ge11–H145": 2.86}, "bonded_neighbours_Å": {"Ge11": "Si27 2.38, Si23 2.38, Ge12 2.53", "Ge12": "Si28 2.47, Si24 2.47, Ge11 2.53", "H145": "C146 1.09", "C146": "H148 1.09, H147 1.09, H149 1.09, H145 1.09"}, "loewdin_charges_e": {"Ge11": 0.21, "Ge12": -0.13, "H145": 0.2, "C146": -0.64, "mean of all atoms": 0.04}, "gap_eV": {"r²SCAN+rVV10": 0.62, "HSE06-D3(BJ)": 0.99}, "dipole_e_Å": -0.2}, {"state": "the surface after the step", "is": "a minimum", "bonded_neighbours_Å": {"Ge11": "Si23 2.38, Si27 2.38, Ge12 2.52", "Ge12": "Si28 2.47, Si24 2.47, Ge11 2.52"}, "loewdin_charges_e": {"Ge11": 0.19, "Ge12": -0.13, "mean of all atoms": 0.04}, "gap_eV": {"r²SCAN+rVV10": 0.61, "HSE06-D3(BJ)": 0.98}, "band_edges_from_the_vacuum_eV": {"r²SCAN+rVV10": {"highest_filled": -5.32, "lowest_empty": -4.72}, "HSE06-D3(BJ)": {"highest_filled": -5.48, "lowest_empty": -4.5}}, "dipole_e_Å": -0.29}, {"state": "the leaving gas", "is": "a molecule of CH₄", "lengths_Å": {"C146–H145": 1.09}, "bonded_neighbours_Å": {"H145": "C146 1.09", "C146": "H145 1.09, H148 1.09, H147 1.09, H149 1.09"}, "loewdin_charges_e": {"H145": 0.21, "C146": -0.65, "mean of all atoms": 0.04}, "homo_lumo_gap_eV": {"r²SCAN+rVV10": 9.74, "HSE06-D3(BJ)": 10.18}}]}, "structures": {"about": "Positions in Å of the reacting groups and the atoms that hold them, with the vacuum along +z. The slab is periodic in its plane, so two bonded atoms may be printed a cell apart. The minima and saddles are r²SCAN+rVV10's.", "the path's start": "Ge11 7.93 7.69 15.02; Ge12 11.31 7.69 15.44; Si23 7.79 5.65 13.78; Si24 11.44 5.85 13.79; Si27 7.79 9.72 13.78; Si28 11.44 9.52 13.79; H145 9.56 7.69 15.50; C146 7.12 7.68 16.80; H147 6.04 7.57 16.68; H148 7.51 6.84 17.38; H149 7.33 8.62 17.31", "the saddle": "Ge11 8.38 7.69 14.77; Ge12 10.98 7.69 15.34; Si23 7.81 5.60 13.76; Si24 11.41 5.84 13.79; Si27 7.81 9.78 13.76; Si28 11.41 9.54 13.79; H145 9.24 7.67 16.25; C146 7.86 7.73 16.89; H147 6.82 7.41 16.73; H148 8.30 7.03 17.61; H149 7.89 8.75 17.26", "the path's end": "Ge11 8.61 7.69 14.66; Ge12 11.02 7.69 15.44; Si23 7.78 5.64 13.78; Si24 11.44 5.87 13.81; Si27 7.78 9.74 13.78; Si28 11.44 9.50 13.82; H145 7.89 7.04 17.35; C146 6.95 7.60 17.35; H147 6.25 7.16 16.65; H148 6.52 7.55 18.35; H149 7.13 8.65 17.10"}, "notes_on_the_results": {"doubts": ["As relaxed, the path's start differs from the surface as it was built and described: it has lost 1 Ge–Ge bond.", "The path's start lies 0.79 eV above the surface before the step. No path up to it was converged, so a higher saddle may lie there.", "By the path's start, Ge11–Ge12 parted too. The equation doesn't show that, and the energies include it."]}, "run_times": ["relaxations with the learned potential PET-MAD and D3(BJ) (149 atoms): 115 s on 8 vCPUs (AMD EPYC).", "r²SCAN+rVV10 relaxation in our DFT code, with the learned potential PET-MAD choosing the steps, 7 runs (144 to 149 atoms): 66 to 126 s each on 16 vCPUs (AMD EPYC).", "r²SCAN+rVV10 single point in our DFT code, with a search for lower electronic states, 11 runs (144 to 149 atoms): 128 to 428 s each on 16 vCPUs (AMD EPYC, Intel Xeon).", "search for the step's paths with the learned potential PET-MAD and D3(BJ) (149 atoms): 9,048 s on 16 vCPUs (AMD EPYC).", "r²SCAN+rVV10 search for saddles and their ends in our DFT code, with the learned potential PET-MAD choosing the steps (149 atoms): 665 s on 16 vCPUs (AMD EPYC).", "r²SCAN+rVV10 relaxation of a molecule in our DFT code, with the learned potential PET-MAD choosing the steps (5 atoms): 27 s on 8 vCPUs (AMD EPYC).", "r²SCAN+rVV10 single point of a molecule in our DFT code, with a search for lower electronic states (5 atoms): 25 s on 8 vCPUs (AMD EPYC).", "rev-vdW-DF2 single point of a molecule in our DFT code, with a search for lower electronic states (5 atoms): 17 s on 8 vCPUs (AMD EPYC).", "RPBE single point of a molecule in our DFT code, with a search for lower electronic states (5 atoms): 12 s on 8 vCPUs (AMD EPYC).", "HSE06-D3(BJ) single point of a molecule in our DFT code, with a search for lower electronic states (5 atoms): 18 s on 8 vCPUs (AMD EPYC).", "rev-vdW-DF2 single point in our DFT code, with a search for lower electronic states (149 atoms): 94 s on 16 vCPUs (AMD EPYC).", "RPBE single point in our DFT code, with a search for lower electronic states (149 atoms): 80 s on 16 vCPUs (AMD EPYC).", "HSE06-D3(BJ) single point in our DFT code, with a search for lower electronic states (149 atoms): 21 s on one H200.", "rev-vdW-DF2 single points on 3 structures in our DFT code, with a search for lower electronic states (149 atoms): 337 s on 16 vCPUs (Intel Xeon).", "RPBE single points on 3 structures in our DFT code, with a search for lower electronic states (149 atoms): 232 s on 16 vCPUs (AMD EPYC).", "HSE06-D3(BJ) single points on 3 structures in our DFT code, with a search for lower electronic states (149 atoms): 66 s on one H200.", "r²SCAN+rVV10 force constants by finite differences in our DFT code, 4 runs (144 to 149 atoms): 487 to 1,198 s each on 16 vCPUs (AMD EPYC, Intel Xeon).", "r²SCAN+rVV10 force constants by finite differences in our DFT code (5 atoms): 97 s on 8 vCPUs (AMD EPYC)."]}